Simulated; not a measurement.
{"formula": "MgCoSnF6", "space_group": "P312", "property": "relaxed structure and formation energy", "method": {"name": "r²SCAN+U (U = 2.3 eV on Co)", "program": "dft", "known_error": "On oxides and halides with a U in our tests, it missed measured formation enthalpies by 0.03 eV per atom and volumes by 1% on average. Its competing phases and elements may have used any of our builds. Put on one zero, their energies agreed within 0.13 meV per atom in nine of ten, but about one magnetic run in fifty ended in another state."}, "notes": ["A learned potential took the relaxation's first steps, and DFT finished it. No distortion of lower symmetry was looked for, except any that an order of spins or orbitals brings, so the crystal may be unstable against one.", "The values with spin–orbit coupling rest on a further run, with no atom moved and the spins started along c. All the others leave it out.", "The hull is built from a list of measured and predicted phases of these elements, in the same method. Most of those were relaxed by a learned potential and then loosely by DFT, which in a few left the potential's cell as it was.", "The energies of the metals with a U, and of O₂, F₂ and Cl₂, each have a shift that is fitted to measured formation enthalpies.", "In our tests on fluorides of Cr and Co, the method favoured the metal's higher valence by about 0.2 eV per metal atom, which bears on the energy above the hull.", "Through its 6 F, Mg shares edges with 3 Co, and corners with 6 Sn. Through its 6 F, Co shares edges with 3 Mg, and corners with 6 Sn. Through its 6 F, Sn shares corners with 6 Mg and 6 Co.", "The formation energy is relative to hcp Mg, Co's fitted energy, grey Sn and F₂'s fitted energy.", "Our list of phases has no other structure of this formula, so none was compared.", "Its gap is called direct or indirect in the zone of the magnetic cell, which is twice as large as the crystal's primitive cell and folds its bands.", "In our tests on five chlorides and bromides, the gap in r²SCAN with a U was up to 1.5 eV too narrow. We have tested no fluoride, whose gap may be several eV too narrow.", "r²SCAN+U can choose the wrong magnetic order, or give one to a crystal that really has none."], "caution": "Some of these results are doubtful; see the notes after them.", "values": {"formation_energy_eV_per_atom": -2.813, "energy_above_hull_meV_per_atom": 65, "band_gap_eV": 3.57, "gap_is_direct": true, "least_direct_gap_eV": 3.57, "density_g_per_cm3": 4.2, "volume_Å3_per_atom": 13.86, "magnetic_order": "antiferromagnetic", "kind_of_order_is_decided_in_this_method": false, "net_moment_μB_per_formula_unit": 0.0, "formation_energy_with_spin_orbit_eV_per_atom": -2.808, "band_gap_with_spin_orbit_eV": 3.56, "dimensions_of_bonding": 3, "is_polar": false, "nearest_neighbours_Å": {"Mg–F": 1.99, "Co–F": 2.05, "Sn–F": 2.42}, "neighbours": {"Mg": "6 F at 1.99 Å [MgF₆ octahedron, angles 82 to 93°]", "Co": "6 F at 2.05 Å [CoF₆ octahedron, angles 79 to 95°]", "Sn": "6 F at 2.42 Å [SnF₆ octahedron, angles 87 to 94°]", "F": "1 Mg at 1.99 Å, 1 Co at 2.05 Å and 1 Sn at 2.42 Å"}, "shortest_distances_of_other_pairs_Å": {"Mg–Co": 3.07, "Mg–Sn": 3.99, "Co–Sn": 3.99}, "lowest_mixture_of_other_formulas": [{"formula": "CoF2", "space_group": "P4_2/mnm", "share_of_atoms": 0.333, "formation_energy_eV_per_atom": -2.363, "structure_is_from": "the Materials Project"}, {"formula": "MgF2", "space_group": "P4_2/mnm", "share_of_atoms": 0.333, "formation_energy_eV_per_atom": -3.849, "structure_is_from": "the Materials Project"}, {"formula": "SnF2", "space_group": "Pbcn", "share_of_atoms": 0.333, "formation_energy_eV_per_atom": -2.42, "structure_is_from": "our own calculations"}], "energy_above_that_mixture_meV_per_atom": 65}, "structure": {"cell": {"a": 5.324, "c": 5.084}, "sites": [["Mg", "1a", 0, 0, 0], ["Co", "1c", "1/3", "2/3", 0], ["Sn", "1f", "2/3", "1/3", 0.5], ["F", "6l", 0.0241, 0.3256, 0.7878]], "relaxed_in": "r²SCAN+U (U = 2.3 eV on Co)", "before_relaxation": {"source": "a calculated one from the Alexandria database", "space_group": "P312", "cell": {"a": 5.388, "c": 5.141}, "sites": [["Mg", "1a", 0, 0, 0], ["Co", "1c", "1/3", "2/3", 0], ["Sn", "1f", "2/3", "1/3", 0.5], ["F", "6l", 0.0247, 0.327, 0.7873]]}}, "notes_on_the_results": {"notes": ["The lowest orders that were compared lie within 1 meV per magnetic atom of each other, so in this method the crystal would order only below about 10 K, if at all, unless other pairs of spins couple more strongly.", "The SnF₂ in the mixture lies 4 meV per atom below a measured form, which is in space group C2/c (COD 1523455).", "The magnetic order is undecided, since the lowest states are too close to rank with confidence.", "Occupations of the d shells' natural orbitals, out of 1 for each spin, with U = 2.3 eV on Co: Co, majority 1.00 × 5 and minority 1.00 × 2, 0.09 × 2, 0.03.", "The electrons with a U may settle in several states, and this is the lowest that a search found in this cell."]}, "run_times": {"relaxation_and_ground_state": ["The learned potential PET-OMat, first guess at the structure, which DFT may not use (9 atoms): 6 s on 4 vCPUs (Intel Xeon).", "r²SCAN+U single point, 12 runs: from 6 s (9 atoms, 81 k-points, light settings) to 24 s (18 atoms, 48 k-points, spin-polarised, light settings) on 4 vCPUs (AMD EPYC), summing to 2.7 min.", "r²SCAN+U single point (36 atoms, 48 k-points, spin-polarised, light settings): 22 s on 16 vCPUs (AMD EPYC).", "r²SCAN+U search for the lowest filling of the orbitals, 2 runs (spin-polarised, light settings): 11 s (18 atoms, 12 k-points) and 88 s (9 atoms, 3×3×3 k-mesh) on 4 vCPUs (AMD EPYC).", "r²SCAN+U relaxation (9 atoms, 81 k-points, spin-polarised, 7 steps): 26 s on 4 vCPUs (AMD EPYC).", "r²SCAN+U relaxation, 3 runs (spin-polarised, 2 steps): from 12 s (9 atoms, 392 k-points) to 28 s (18 atoms, 192 k-points) on 16 vCPUs (AMD EPYC), summing to 57 s.", "r²SCAN+U single point (9 atoms, 96 k-points, spin-polarised): 28 s on 4 vCPUs (AMD EPYC).", "r²SCAN+U single point with band energies, 2 runs (18 atoms, 192 k-points, spin-polarised): 33 s (bands at 65 k-points) and 40 s (bands at 109 k-points) on 16 vCPUs (AMD EPYC).", "r²SCAN+U single point with band energies (18 atoms, 30 k-points, bands at 12 k-points, spin-polarised): 31 s on 4 vCPUs (AMD EPYC).", "r²SCAN+U+SOC single point with band energies (18 atoms, 30 k-points, bands at 12 k-points): 72 s on 16 vCPUs (AMD EPYC).", "Together these used 83 vCPU-minutes."]}}